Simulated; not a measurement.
{"formula": "CsTl2LaF6", "space_group": "R3", "property": "Bader charges", "method": {"name": "r²SCAN, with Bader's analysis of the density", "program": "our DFT code", "known_error": "In our tests on over 100 crystals, our DFT code's and VASP's mean charges of an element differed by 0.01 e in the median, and by about 0.3 e at most, in perchlorates, where our DFT code's match a calculation with all the electrons."}, "notes": ["A Bader charge is not an oxidation state: in a salt it's usually smaller, and in an alloy it also counts how the atoms share the space.", "Our own script averages the atoms' charges, and gives any maximum of the density on a bond between two like atoms of a non-metal or metalloid to those atoms.", "The values leave out spin–orbit coupling.", "The remaining notes are on the crystal's structure and ground state.", "Without spin–orbit coupling, the gap in r²SCAN of a halide of Tl or Pb is typically about 10% too narrow.", "With spin–orbit coupling a gap in r²SCAN is usually too narrow, so it needn't be nearer the real one than the gap without."], "structure": {"cell": {"a": 6.98, "c": 16.564}, "sites": [["Cs", "3a", 0, 0, 0], ["Tl", "3a", 0, 0, 0.2358], ["Tl", "3a", 0, 0, 0.7416], ["La", "3a", 0, 0, 0.5175], ["F", "9b", 0.0657, 0.7257, 0.1256], ["F", "9b", 0.1037, 0.4148, 0.2838]], "relaxed_in": "r²SCAN", "starting_structure": "a calculated one from the Alexandria database"}, "values": {"mean_charges_e": {"Cs": 0.91, "Tl": 0.86, "La": 2.32, "F": -0.82}, "mean_basin_volumes_Å3": {"Cs": 37.0, "Tl": 33.1, "La": 20.3, "F": 18.2}}, "ground_state": {"method": "r²SCAN", "program": "our DFT code", "energy_above_hull_meV_per_atom": 90, "magnetic_order": "none"}, "run_times": {"this_property": ["Our DFT code, r²SCAN single point with Bader charges (10 atoms, 162 k-points): 30 s on 4 vCPUs (Intel Xeon)."]}}